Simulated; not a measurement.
{"formula": "La5Ni2Si", "space_group": "I4/mcm", "property": "orbital make-up of the electronic states", "method": {"name": "r²SCAN, with Löwdin's projections of the states", "program": "our DFT code", "known_error": "In our tests on 61 crystals, our DFT code and VASP agreed within 0.05 eV on a centre and 1 point on a share nine times in ten, but another choice of orbitals often changes a share by 10 to 60% of itself, and typically moves a centre by 0.1 eV, or by 0.3 for an early metal's d and 0.7 for a metal's p."}, "notes": ["Our DFT code projects the states on free atoms' orbitals, made orthogonal by Löwdin's method, and our own script averages over energy, so counts and shares are approximate.", "A shell's centre is the mean energy of the middle 80% of its filled states, over all its element's atoms, and its marks are the means around their 10% and 90% points. Its count includes its share of the bonds, so a formally empty shell has one too.", "Energies are from the Fermi level, and states are counted down to −12 eV, or −17 for La 5d and Si 3p. A shell may have gaps between its marks, so its centre is a mean and needn't be a level. Weight in a distant band can pull a mark far out, and the centre too.", "Densities of states are of both spins, and are converged to about 5%, except beside narrow peaks and in dips. Those at the Fermi level are averaged over about 0.1 eV, so beside a steep edge they take in its tail.", "The rest of the states lies in shells that aren't named, such as most elements' outer s, or in no orbital, as between the atoms. Most metals' empty p shells aren't projected on, so their neighbours' counts and shares take in part of that weight.", "The d shell of La is wide enough to take in part of the neighbours' states, so its weight in the filled states and at the Fermi level can be too high.", "The f shell of La is empty in the free atom, so its count is mixed in from other states, and its weight in the filled states and at the Fermi level depends much on the projection."], "values": {"filled_shells": {"La 5d": {"electrons_per_atom": 2.3, "centre_eV": -1.67, "lower_mark_eV": -3.9, "upper_mark_eV": -0.3}, "La 4f": {"electrons_per_atom": 0.2, "centre_eV": -1.32, "lower_mark_eV": -2.7, "upper_mark_eV": -0.2}, "Ni 3d": {"electrons_per_atom": 8.8, "centre_eV": -1.98, "lower_mark_eV": -2.5, "upper_mark_eV": -1.4}, "Si 3p": {"electrons_per_atom": 3.0, "centre_eV": -1.84, "lower_mark_eV": -2.7, "upper_mark_eV": -0.8}}, "states_at_the_fermi_level_per_eV_per_atom": 0.73, "mean_states_per_eV_per_atom_in_ranges_from_the_fermi_level": {"−1.5 to 0 eV": 0.75, "−0.3 to 0 eV": 0.74, "0 to 0.3 eV": 1.08, "0 to 1.5 eV": 1.31}, "shares_at_the_fermi_level_percent": {"La 5d": 66, "Ni 3d": 10, "La 4f": 7, "Si 3p": 4, "the rest": 13}, "states_at_the_fermi_level_per_eV_per_atom_of_its_element": {"La 5d": 0.77, "La 4f": 0.076, "Ni 3d": 0.29, "Si 3p": 0.21}}, "structure": {"cell": {"a": 7.995, "c": 13.223}, "sites": [["La", "4c", 0, 0, 0], ["La", "16l", 0.1625, 0.6625, 0.1415], ["Ni", "8h", 0.3788, 0.8788, 0], ["Si", "4a", 0, 0, 0.25]], "relaxed_in": "r²SCAN", "starting_structure": "a calculated one from the Alexandria database"}, "ground_state": {"method": "r²SCAN", "program": "our DFT code", "energy_above_hull_meV_per_atom": 38, "magnetic_order": "none"}, "notes_on_the_results": {"notes": ["Within 1.5 eV of the Fermi level the density of states, per eV and atom and averaged over about 0.1 eV, is highest (2.00) at the lower end of that range. Within 1.5 eV of the Fermi level it is lowest (0.18) at −1.15 eV."]}, "run_times": {"this_property": ["Our DFT code, r²SCAN single point with density of states (16 atoms, 6×6×6 k-mesh, 10×10×10 k-mesh for the density of states): 48 s on 16 vCPUs (AMD EPYC)."]}}